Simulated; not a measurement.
{"formula": "KNi(CO3)2", "space_group": "R-3", "property": "magnetic ground state among collinear orders", "method": {"name": "r²SCAN+U (U = 2.4 eV on Ni)", "program": "dft", "known_error": "On oxides and halides with a U in our tests, it told rightly whether a magnet has a net moment or is an antiferromagnet in 158 of 184, missed measured ordered moments by 0.3 μB on average, and gave an order to 10 of 11 that really have none. Its competing phases and elements may have used any of our builds. Put on one zero, their energies agreed within 0.13 meV per atom in nine of ten, but about one magnetic run in fifty ended in another state."}, "notes": ["The moments are spins alone, and a site's is that within a sphere whose radius is about 0.4 of its atom's shortest bond.", "The polarisation is averaged over about 0.1 eV."], "caution": "Some of these results are doubtful; see the notes after them.", "structure": {"cell": {"a": 4.774, "c": 18.538}, "sites": [["K", "3a", 0, 0, 0], ["Ni", "3b", 0, 0, 0.5], ["C", "6c", 0, 0, 0.2276], ["O", "18f", 0.0363, 0.284, 0.2294]], "relaxed_in": "r²SCAN+U (U = 2.4 eV on Ni)", "starting_structure": "a calculated one from the Alexandria database"}, "values": {"magnetic_order": "ferromagnetic", "kind_of_order_is_decided_in_this_method": false, "net_moment_μB_per_formula_unit": 1.0, "magnetisation_T": 0.096, "site_moments_μB": {"Ni": 1.56, "O": -0.07}, "spin_polarisation_at_fermi_level_percent": 100, "whole_band_gap_of_the_insulating_spin_eV": 4.14, "list_of_orders": [{"order": "parallel spins", "energy_meV_per_magnetic_atom": 0}, {"order": "spins opposed in none of the Ni–Ni pairs at 4.77 Å and all at 6.77 Å", "energy_meV_per_magnetic_atom": 0.2}, {"order": "spins opposed in 1/3 of the Ni–Ni pairs at 4.77 Å and 5/6 at 6.77 Å", "energy_meV_per_magnetic_atom": 29}, {"order": "spins opposed in 2/3 of the Ni–Ni pairs at 4.77 Å and 2/3 at 6.77 Å", "energy_meV_per_magnetic_atom": 80}]}, "ground_state": {"method": "r²SCAN+U", "program": "dft", "energy_above_hull_meV_per_atom": 54}, "notes_on_the_results": {"notes": ["By their coarse meshes of k-points, the list's energies can be several meV off.", "The magnetic order is undecided, since the lowest states are too close to rank with confidence. One of them has opposed spins and no net moment, and the values are for another.", "This is the lowest state found from eight collinear starts. The list's distances and energies, per Ni, are from rougher runs with fewer k-points, on the structure relaxed from parallel spins. The list leaves out further states, from +80 up.", "The electrons with a U may settle in several states, and this is the lowest that a search found in this cell. A run that starts from free atoms' orbitals, with high parallel spins, ends instead in another metallic state. That lies 22 meV per atom above the lowest state that a search of the orbitals finds, with both on a starting guess that a learned potential had relaxed and DFT hadn't.", "It is a half-metal, with its gap in the minority spin.", "The crystal comes out as a metal with its U, which suits insulators: a U favours moments, and an order of charges or orbitals that would open a gap can be missed."]}}